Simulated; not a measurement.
{"formula": "CaGe(PO4)2", "space_group": "C2/c", "property": "thermal expansion", "method": {"name": "the quasi-harmonic approximation to first order (Grüneisen's relation), by finite displacements in r²SCAN", "program": "The DFT code for the forces and stresses, with our own scripts for the phonons and their sums", "known_error": "In our test of r²SCAN on 31 insulators without moments, mostly simple and all bonded in three dimensions, the mean coefficient near 300 K was typically 9% from the measured one, and nine in ten were within 20%, while the seven whose axes were compared, all uniaxial, were typically 1 × 10⁻⁶/K off along an axis and 4 at worst, which a crystal that expands more may exceed."}, "notes": ["The phonons are frozen waves at 2 special wavevectors, in supercells of up to 48 atoms, with the crystal pulled and pushed by up to 0.8%.", "The modes and the stiffness are kept as at 0 K, so above 300 K a real crystal's coefficient usually rises further than these do.", "The full quasi-harmonic approximation, which lets the crystal soften as it swells, tends to overshoot in insulators. Here the full approximation takes each frequency as a straight line in the strain. In our test on seven cubic crystals, a fifth to a third of its rise over the first-order value came from that simplification.", "The listed modes are at the volume of 0 K, and their Grüneisen parameters are for pressure from all sides. A single mode's is less sure than a group's, above all at a low frequency.", "Left out are defects, melting and other changes of phase, and any anharmonicity beyond the modes' shift with strain.", "A mean coefficient is over the directions, and at one temperature unless a range is named. The bulk moduli are Reuss's bound. Those at 0 and 300 K are the static lattice's at those temperatures' volumes, so they have only the softening that comes from swelling. The modes are grouped by frequency, and their Grüneisen parameters are weighted by heat capacity. Those, the thermal pressures and any compliances are at the volume of 0 K with zero-point motion, and the mean coefficient is the thermal pressure over three times the modulus there.", "Wavevectors q are in the reciprocal axes of the conventional cell.", "The remaining notes are on the crystal's structure and ground state.", "The gap in r²SCAN is typically 20 to 30% too narrow, by our tests."], "caution": "Some of these results are doubtful; see the notes after them.", "values": {"mean_linear_expansion_at_300_K_1e-6_per_K": 10.0, "expansion_by_axis_at_300_K_1e-6_per_K": {"a": 15.7, "b": 3.7, "c": 10.5}, "principal_expansions_at_300_K_1e-6_per_K": [3.7, 10.2, 16.0], "mean_linear_expansion_by_temperature_1e-6_per_K": {"100 K": 5.0, "200 K": 8.4, "300 K": 10.0, "400 K": 10.8, "500 K": 11.3, "700 K": 11.8, "1000 K": 12.1, "1300 K": null}, "mean_linear_expansion_from_300_to_1000_K_1e-6_per_K": 11.5, "fully_quasi_harmonic_expansion_at_300_K_1e-6_per_K": 10.5, "mean_gruneisen_parameter_at_300_K": 1.03, "mean_frequency_by_third_of_the_modes_cm-1": {"lowest": 183, "middle": 416, "highest": 911}, "gruneisen_parameter_by_third_of_the_modes": {"lowest": 1.5, "middle": 0.7, "highest": 0.4}, "part_of_mean_expansion_by_third_of_the_modes_1e-6_per_K": {"lowest": 7.0, "middle": 2.5, "highest": 0.5}, "thermal_pressure_at_300_K_MPa_per_K": 2.4, "zero_point_swelling_percent_of_volume": 0.87, "volume_at_300_K_Å3_per_atom": 11.7, "density_at_300_K_g_per_cm3": 3.58, "static_bulk_modulus_GPa": 82, "bulk_modulus_at_0_K_GPa": 79, "bulk_modulus_at_300_K_GPa": 77, "heat_capacity_at_constant_pressure_at_300_K_J_per_K_mol_atoms": 16.2, "specific_heat_at_300_K_J_per_g_K": 0.644, "calculated_wavevectors": [{"at": "q = (1, 0, 0)", "percent_of_zone": 50.0, "modes_as_cm-1_and_gruneisen_parameter": [[61, 3.0], [82, 3.1], [98, 3.1], [103, 1.7], [112, 0.4], [117, 1.7], [120, 1.6], [135, 2.3], [148, 1.2], [152, 2.1], [172, 0.86], [173, 1.3], [176, 0.81], [184, 1.66], [194, 1.27], [196, 1.27], [221, 1.42], [223, 1.89], [224, 2.58], [232, 1.73], [248, 0.27], [250, 0.91], [273, 0.67], [281, 1.04], [285, 1.0], [291, 0.95], [296, 1.22], [297, 0.76], [315, 0.87], [329, 1.03], [335, 0.81], [338, 0.69], [344, 0.5], [382, 0.48], [395, 0.92], [431, 0.41], [435, 0.59], [449, 0.64], [457, 0.65], [465, 0.65], [478, 0.91], [496, 0.59], [499, 0.66], [515, 0.74], [543, 0.21], [545, 0.35], [549, 0.25], [559, 0.18], [565, 0.33], [576, 0.29], [580, 0.34], [589, 0.34], [662, 0.44], [669, 0.48], [695, 0.42], [704, 0.51], [911, 0.49], [918, 0.5], [939, 0.43], [945, 0.45], [956, 0.35], [970, 0.37], [982, 0.35], [997, 0.35], [1052, 0.19], [1079, 0.18], [1082, 0.18], [1136, 0.37], [1177, 0.32], [1181, 0.1], [1217, 0.32], [1230, 0.3]]}, {"at": "q = (1/2, 1/2, 0)", "percent_of_zone": 50.0, "modes_as_cm-1_and_gruneisen_parameter": [[92, 1.2], [111, 1.9], [122, 1.1], [140, 0.7], [141, 0.8], [143, 1.1], [150, 1.2], [154, 2.2], [171, 1.71], [179, 1.92], [183, 1.85], [187, 2.4], [188, 2.21], [190, 1.36], [216, 1.31], [223, 0.77], [226, 1.6], [226, 1.78], [241, 1.15], [242, 1.26], [260, 0.8], [264, 0.52], [281, 1.13], [283, 1.36], [286, 0.57], [292, 0.4], [313, 1.0], [322, 0.81], [324, 0.89], [328, 0.84], [331, 0.75], [335, 0.85], [367, 0.9], [367, 0.93], [399, 0.4], [399, 0.4], [425, 0.7], [426, 0.76], [433, 0.71], [439, 0.63], [485, 0.6], [487, 0.61], [499, 0.7], [500, 0.72], [534, 0.29], [535, 0.31], [566, 0.34], [568, 0.35], [580, 0.28], [585, 0.24], [597, 0.3], [598, 0.36], [660, 0.44], [660, 0.44], [681, 0.4], [681, 0.41], [937, 0.37], [938, 0.37], [944, 0.38], [945, 0.37], [989, 0.41], [991, 0.43], [1012, 0.31], [1013, 0.34], [1065, 0.19], [1069, 0.17], [1113, 0.3], [1123, 0.27], [1157, 0.33], [1181, 0.3], [1184, 0.27], [1191, 0.28]]}]}, "measured": ["Measured: volume 11.48 Å³/atom (293 K, diffraction)."], "structure": {"cell": {"a": 15.698, "b": 5.082, "c": 7.781, "beta": 116.88}, "sites": [["Ca", "4e", 0, 0.6701, 0.25], ["Ge", "4c", 0.25, 0.25, 0], ["P", "8f", 0.1423, 0.2364, 0.256], ["O", "8f", 0.0444, 0.2777, 0.0925], ["O", "8f", 0.1432, 0.0296, 0.8577], ["O", "8f", 0.1611, 0.4659, 0.4027], ["O", "8f", 0.2258, 0.2289, 0.2067]], "relaxed_in": "r²SCAN", "starting_structure": "a measured one from the Crystallography Open Database"}, "ground_state": {"method": "r²SCAN", "program": "dft", "energy_above_hull_meV_per_atom": 0, "magnetic_order": "none"}, "notes_on_the_results": {"notes": ["As a check, a set that samples the zone more coarsely (one special wavevector, in a supercell of 48 atoms) gives a mean coefficient of 9.5 × 10⁻⁶/K and a mean Grüneisen parameter of 0.97, both at 300 K. In one direction the two sets' coefficients differ by up to 2.8 × 10⁻⁶/K. Both sets were chosen by the learned potentials PET-OMAD and PET-MAD, which give 10.9 and 8.3 × 10⁻⁶/K for the mean coefficient at 300 K, on structures that the potentials relaxed and DFT didn't.", "By 1300 K its length in one direction has changed by over 1.7%, beyond which this first-order theory isn't trusted. At face value, and if the crystal stays solid, its mean coefficient is 12.2 × 10⁻⁶/K at 1300 K, which isn't counted as a result.", "In the coarser set of wavevectors, the Grüneisen parameters of the groups of modes differ by up to 0.08, and their mean frequencies by up to 5%.", "No mode at these wavevectors has a negative Grüneisen parameter.", "In so low a symmetry the expansion's principal directions needn't be the cell's axes. That of the lowest coefficient lies at 90° to a, 0° to b and 90° to c, and that of the highest at 13° to a, 90° to b and 76° to c. At the rate that holds at 300 K, β changes by 0.00° for each 1000 K.", "In DFT the crystal has no imaginary mode at the wavevectors that were calculated for these numbers, near the volume that zero-point motion gives it. It is stable throughout the zone in the learned potentials PET-OMAD, PET-MAD and PET-OMat, on structures that the potentials relaxed and DFT didn't.", "A separate calculation of its harmonic spectrum, by frozen waves, found no imaginary mode at its own wavevectors."]}, "run_times": {"this_property": ["The learned potential PET-OMAD, relaxation, and quasi-harmonic phonons in supercells (24-atom unit cell): 4.4 min on 16 vCPUs (AMD EPYC).", "The learned potential PET-MAD, relaxation, and quasi-harmonic phonons in supercells (24-atom unit cell): 7.2 min on 16 vCPUs (AMD EPYC).", "The learned potential PET-OMat, relaxation, and quasi-harmonic phonons in supercells (24-atom unit cell): 5.5 min on 16 vCPUs (AMD EPYC).", "r²SCAN single point, 64 runs (24 atoms, 80 k-points): 10 to 38 s each on 4 vCPUs, summing to 20 min.", "r²SCAN single point, 592 runs (48 atoms): from 10 s to 27 s (both of those: 24 k-points) on 16 vCPUs, summing to 2.5 h.", "Together these used 46 vCPU-hours."]}}